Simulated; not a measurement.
{"formula": "RhIr2", "space_group": "Immm", "property": "Bader charges", "method": {"name": "r²SCAN, with Bader's analysis of the density", "program": "our DFT code", "known_error": "In our tests on over 100 crystals, our DFT code's and VASP's mean charges of an element differed by 0.01 e in the median, and by about 0.3 e at most, in perchlorates, where our DFT code's match a calculation with all the electrons."}, "notes": ["A Bader charge is not an oxidation state: in a salt it's usually smaller, and in an alloy it also counts how the atoms share the space.", "Our own script averages the atoms' charges, and gives any maximum of the density on a bond between two like atoms of a non-metal or metalloid to those atoms.", "Electrons between the atoms, as in an electride, count as an atom's unless the density has a maximum there.", "The values leave out spin–orbit coupling."], "structure": {"cell": {"a": 2.708, "b": 3.83, "c": 8.112}, "sites": [["Rh", "2a", 0, 0, 0], ["Ir", "4i", 0, 0, 0.3319]], "relaxed_in": "r²SCAN", "starting_structure": "a calculated one from the Alexandria database"}, "values": {"mean_charges_e": {"Rh": 0.1, "Ir": -0.05}, "mean_basin_volumes_Å3": {"Rh": 12.9, "Ir": 14.6}}, "ground_state": {"method": "r²SCAN", "program": "our DFT code", "energy_above_hull_meV_per_atom": 0, "magnetic_order": "none"}, "run_times": {"this_property": ["Our DFT code, r²SCAN single point with Bader charges (3 atoms, 4,608 k-points): 17 s on 4 vCPUs (AMD EPYC)."]}}